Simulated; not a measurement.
{"formula": "BaCaAu", "space_group": "Pbca", "property": "electric field gradients and quadrupole couplings", "method": {"name": "r²SCAN", "program": "dft", "known_error": "These runs use's own PAW data, which differ from the ground state's."}, "notes": ["The gradients are for atoms at rest. Vzz is the tensor's principal value of largest size. A coupling is the size of eQVzz/h, for the isotope's tabulated quadrupole moment Q (Stone, IAEA, INDC(NDS)-0833, 2021).", "Spin–orbit coupling is left out, which can move the gradients at and beside Au. In our tests it moved some heavy elements' by next to nothing, and Bi's in Bi₂Se₃ by over half."], "caution": "Some of these results are doubtful; see the notes after them.", "values": {"sites": {"Ba": {"Vzz_1e21_V_per_m2": -5.99, "asymmetry": 0.7, "isotope": "137Ba", "quadrupole_coupling_size_MHz": 34.2, "highest_NQR_line_MHz": 18.4}, "Ca": {"Vzz_1e21_V_per_m2": 1.43, "asymmetry": 0.25, "isotope": "43Ca", "quadrupole_coupling_size_MHz": 1.41, "highest_NQR_line_MHz": 0.301}, "Au": {"Vzz_1e21_V_per_m2": 7.78, "asymmetry": 0.84, "Vzz_axis": "towards a neighbouring Ca", "isotope": "197Au", "quadrupole_coupling_size_MHz": 103, "highest_NQR_line_MHz": 57.1}}}, "structure": {"cell": {"a": 7.481, "b": 14.56, "c": 7.975}, "sites": [["Ba", "8c", 0.1768, 0.1956, 0.0977], ["Ca", "8c", 0.0014, 0.5325, 0.7687], ["Au", "8c", 0.2292, 0.588, 0.4635]], "relaxed_in": "r²SCAN", "starting_structure": "a guess, made by putting other elements into another crystal's structure, and relaxing or resizing it with learned potentials"}, "ground_state": {"method": "r²SCAN", "program": "dft", "energy_above_hull_meV_per_atom": null, "magnetic_order": "none"}, "notes_on_the_results": {"notes": ["By Löwdin's projections in the DFT code, Au's d orbitals hold 9.69 electrons, and dxy + dx²−y² − (dxz + dyz)/2 − dz² is 0.00, with z along the axis of Vzz. These counts move charge from anions to cations, so they compare only between sites with like neighbours, and to about 0.03 electron. A positive imbalance makes Vzz more positive, but uneven p orbitals, which aren't counted, often outweigh it.", "The gradient at Au is less sure than the known error says. Those of linear gold(I) were 11 to 38% too small, and those of square-planar gold(III) up to 1.9 mm/s off, most of all where the measured one is near zero.", "At Ba and Ca, a coarser mesh of k-points may change the gradient by up to a quarter, or by 0.04 × 10²¹ V/m² where it is small.", "Where the asymmetry is near 1, Vzz's sign and axis say little.", "The remaining notes are on the crystal's structure and ground state.", "We don't give the energy above the hull, which is in doubt."]}, "run_times": {"this_property": ["r²SCAN single point with electric field gradients (24 atoms, 216 k-points): 46 s on 16 vCPUs (Intel Xeon).", "r²SCAN single point with electric field gradients on a coarser k-mesh as a check (24 atoms, 120 k-points): 75 s on 4 vCPUs (Intel Xeon).", "r²SCAN single point (24 atoms, 120 k-points): 43 s on 16 vCPUs (AMD EPYC).", "Together these used 29 vCPU-minutes."]}}